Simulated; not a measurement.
{"formula": "K2PbCu(NO2)6", "space_group": "Fmmm", "property": "lattice thermal conductivity", "of": {"temperature_K": 600}, "method": {"name": "the phonons' Boltzmann equation with three-phonon, four-phonon and isotope scattering but none by spins, and wave-like tunnelling between branches, on forces from r²SCAN", "program": "The DFT code, phono3py 4.13 and FourPhonon 1.3, with our own scripts for the force constants", "known_error": "In our tests near 300 K, some in PBEsol, crystals that were too anharmonic for this method or had imaginary modes came out at 0.3 to 4 times the measured value."}, "notes": ["The forces are those of the ferromagnetic state that was calculated, at 0 K. Heat that the spins carry is left out, and so is their scattering of phonons. That scattering would lower the lattice's part, above all where the spins are disordered. In our test at 300 K, MnF₂, MnO and MnTe, and NiO and Fe₂O₃ with a U, came out at 0.7 to 1.4 times their measured conductivities, but Cr₂O₃ at 3.4 times.", "An element's sites are numbered in the order in which the structure lists them.", "Wavevectors q are in the reciprocal axes of the conventional cell.", "The vibrations are calculated without spin–orbit coupling, which can shift them with such heavy atoms.", "The remaining notes are on the crystal's structure and ground state.", "r²SCAN can choose the wrong magnetic order, or give one to a crystal that really has none."], "caution": "Some of these results are doubtful; see the notes after them.", "structure": {"cell": {"a": 10.452, "b": 10.48, "c": 10.989}, "sites": [["K", "8f", 0.25, 0.25, 0.25], ["Pb", "4a", 0, 0, 0], ["Cu", "4b", 0, 0, 0.5], ["N", "8g", 0.3057, 0, 0], ["N", "8h", 0, 0.3055, 0], ["N", "8i", 0, 0, 0.2899], ["O", "16m", 0, 0.1016, 0.2303], ["O", "16n", 0.2451, 0, 0.0971], ["O", "16o", 0.1021, 0.245, 0]], "relaxed_in": "r²SCAN", "starting_structure": "a measured one from the Crystallography Open Database"}, "values": {"conductivity_W_per_m_K": null}, "ground_state": {"method": "r²SCAN", "program": "dft", "energy_above_hull_meV_per_atom": 138, "magnetic_order": "ferromagnetic", "kind_of_order_is_decided_in_this_method": false}, "notes_on_the_results": {"notes": ["Those differ slightly, which adds to the error of any difference between the runs, and can by itself fail a check.", "The conductivity isn't settled, since at 600 K the calculated widths of its phonons are on average 81.3% of their frequencies, counting none as over 100%, and we trust this perturbation theory only up to 8%. Without four-phonon scattering, whose calculated rates are unsure once they are so high, the mean width would be 15.9%. The fitted force constants give no imaginary phonon.", "The solution itself came to 1.53 W/(m K), as a mean over directions. That and the figures below may be far off, and count as no values. In our tests, crystals that were too anharmonic mostly came out at 0.4 to 0.9 times their measured conductivities, but CuI at 4 times. The force constants were fitted to the forces in 62 randomly displaced supercells, with Born charges found by perturbation theory with PBEsol+U, on the crystal as relaxed in that, with a U of 7 eV on Cu.", "By direction, the solution came to 1.43 W/(m K) along a, 1.51 along b and 1.65 along c.", "The heat capacity is 2.61 MJ/(m³ K). In displacements as large as classical thermal motion's, the cubic forces are 23% of the harmonic ones. The strongest bonds set that figure, which says little of a loosely held atom. Over all the modes, most of which carry little heat, the phonons' widths are on average 81.3% of their frequencies, and would be 15.9% without four-phonon scattering. Four-phonon collisions make 69% of the scattering of those that carry the heat.", "Half of the heat is carried by phonons below 39 cm⁻¹, and nine tenths below 188, in a spectrum that reaches 1396 and whose widest gap runs from 849 to 1296. Half is carried by free paths of over 0.47 nm, in modes that hold 0.42% of the heat capacity. Half is carried by phonons that are faster than 1.9 km/s, and half by those that live longer than 0.19 ps. These medians follow whichever modes still carry the heat, so more scattering can raise them.", "By frequency, in steps of 50 cm⁻¹ from zero, the shares of the heat are 70, 5, 5, 12, 2 and 3%, with 3% above 300. By branch, counted from the lowest at each wavevector, the first 6 carry 21, 16, 35, 1, 0 and 0%, and the other 60 together 27%.", "These are the 8 modes with the largest shares of the heat on this mesh of 300 wavevectors, each with its number of equivalent wavevectors, its frequency, speed and lifetime, and their joint share: branch 3 at q = (0, 1/5, 0), ×2, 29 cm⁻¹, 4.4 km/s, 0.77 ps, 7.2%; branch 3 at q = (1/5, 0, 0), ×2, 29 cm⁻¹, 4.3 km/s, 0.79 ps, 7.1%; branch 3 at q = (0, 0, 1/3), ×2, 40 cm⁻¹, 3.7 km/s, 0.57 ps, 6.8%; branch 3 at q = (1/5, 1/5, 0), ×4, 35 cm⁻¹, 3.6 km/s, 0.33 ps, 4.0%; branch 1 at q = (1/5, 1/5, 1/3), ×8, 26 cm⁻¹, 2.4 km/s, 0.24 ps, 3.1%; branch 3 at q = (1/5, 0, 1/3), ×4, 42 cm⁻¹, 3.2 km/s, 0.21 ps, 2.9%; branch 3 at q = (0, 1/5, 1/3), ×4, 42 cm⁻¹, 3.2 km/s, 0.20 ps, 2.7%; branch 3 at q = (1/5, 1/5, 1/3), ×8, 45 cm⁻¹, 2.9 km/s, 0.14 ps, 2.5%. The modes nearest Γ also stand for the longer waves that the mesh misses, so their shares, and those of the lowest frequencies, depend on the mesh. The four-phonon rates are sampled at random, so the lifetime and share of a mode that is scattered mostly that way can be far off.", "It would be 12% higher without four-phonon scattering, the same with one isotope of each element, and the same by relaxation times. Tunnelling between modes gives 98% of it, or 1.5 W/(m K), which is left out of the shares of the heat above. In grains of 100 nm, whose walls scatter every phonon, it is 1.53 W/(m K), or 100% as much. That includes 1.5 W/(m K) of tunnelling, which was calculated again with the walls' scattering added to the modes' widths. Of the heat in those grains, tunnelling aside, half is carried below 39 cm⁻¹ and nine tenths below 190, and the lowest three branches carry 72%. With tunnelling, the conductivity within such a grain is 1.43 W/(m K) along a, 1.50 along b and 1.65 along c. Tunnelling isn't calculated again for the mean values without four-phonon scattering and with one isotope of each element, but is held at 1.5 W/(m K).", "By the fitted force constants, the lowest optical mode at Γ is 59 cm⁻¹, moving the atoms mostly along c, with 80% of its kinetic energy on K; and the lowest mode of the waves that double the cell, at the zone-boundary point q = (0, 0, 1), is 37 cm⁻¹, moving the atoms mostly along b, with 48% of its kinetic energy on Pb, 28% on O (16% on O2 and 11% on O3), 12% on Cu and 11% on N. Under 40 cm⁻¹ the fit can be off by tens of cm⁻¹, and can hide a weak instability. A mode can be low because its atoms are heavy, so these shares needn't show which atom is held most loosely.", "At 600 K its phonons are strongly damped. Heat then also shifts their frequencies, which is left out, and can change the value by a third or more. The widths and the four-phonon share may be too high, and the conductivity too low, since the crystal has stiff bonds, with phonons up to 1396 cm⁻¹, and where such bonds swing, as in a molecular ion, this method can overstate four-phonon scattering.", "A separate calculation of its harmonic spectrum, by frozen waves, found no imaginary mode at its own wavevectors.", "The remaining notes are on the crystal's structure and ground state.", "The crystal's relaxation began in space group Fm-3 with 22 atoms in the primitive cell, and didn't keep that symmetry.", "The magnetic order is undecided, since the lowest states are too close to rank with confidence. The spins lie 7.4 Å or more apart and hardly couple, so they would be paramagnetic at all but the lowest temperatures.", "Without a U, the gap in r²SCAN of a compound with moments on an open d shell can be several times too narrow."]}, "run_times": {"this_property": ["Drawing of randomly displaced supercells: 2 s on 4 vCPUs (AMD EPYC).", "r²SCAN single point, 66 runs (spin-polarised): from 40 s (66 atoms, 24 k-points) to 3.4 min (110 atoms, 30 k-points) on 16 vCPUs (AMD EPYC), summing to 1.7 h.", "r²SCAN single point, 2 runs (110 atoms, 16 k-points, spin-polarised): 9.8 to 10 min each on 16 vCPUs (AMD EPYC).", "PBEsol+U single point, 4 runs (22 atoms, spin-polarised): from 6 s (16 k-points, light settings) to 14 s (3×3×3 k-mesh) on 4 vCPUs (AMD EPYC), summing to 40 s.", "PBEsol+U single point (22 atoms, 128 k-points, spin-polarised): 13 s on 16 vCPUs (AMD EPYC).", "PBEsol+U search for the lowest filling of the orbitals, 2 runs (22 atoms, 2×2×2 k-mesh, spin-polarised, light settings): 5 to 40 s each on 4 vCPUs (AMD EPYC).", "PBEsol+U relaxation, 2 runs (22 atoms, spin-polarised): 14 s (5×5×5 k-mesh, 2 steps) and 22 s (4×4×4 k-mesh, 7 steps) on 16 vCPUs (AMD EPYC).", "PBEsol+U single point with band energies, 3 runs (22 atoms, 5×5×5 k-mesh, spin-polarised): from 11 s (bands at 10 k-points) to 21 s (bands at 90 k-points) on 16 vCPUs (AMD EPYC), summing to 45 s.", "PBEsol+U DFPT permittivity and Born charges with their ground state (22 atoms, 5×5×5 k-mesh, 8×8×8 k-mesh for the field's response in a reduced basis, spin-polarised): 9.1 min on 16 vCPUs (AMD EPYC).", "phono3py and FourPhonon, phonon Boltzmann transport with three-phonon scattering and randomly sampled four-phonon processes, after a fit of force constants to given forces (22 atoms, 300 three-phonon q-points): 3.4 min on 16 vCPUs (AMD EPYC).", "Together these used 36 vCPU-hours."]}}